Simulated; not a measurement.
{"formula": "CuSiO3", "space_group": "R-3", "property": "magnetic ordering temperature, exchange couplings and magnons", "method": {"name": "r²SCAN fit to collinear orders' energies, with a classical Monte Carlo", "program": "The DFT code and UppASD 6.0.2", "known_error": "On insulators in our tests, it came within a quarter of the measured ordering temperature for 8 of 17, and was mostly too high."}, "notes": ["The couplings are from the energies of collinear orders, with the relaxed crystal held. 14 runs were made, in cells of up to 60 atoms. The k-meshes have 12 to 27 points.", "The Curie–Weiss temperature is much rougher than an ordering temperature, and can have the wrong sign where couplings compete.", "With the same couplings, quantum spins S would have mean-field and Curie–Weiss temperatures (S + 1)/S times as large as these classical ones.", "The remaining notes are on the crystal's structure and ground state.", "r²SCAN can choose the wrong magnetic order, or give one to a crystal that really has none."], "caution": "Some of these results are doubtful; see the notes after them.", "structure": {"cell": {"a": 14.459, "c": 7.736}, "sites": [["Cu", "18f", 0.0101, 0.4089, 0.4448], ["Si", "18f", 0.0423, 0.825, 0.5373], ["O", "18f", 0.0166, 0.7173, 0.4304], ["O", "18f", 0.0574, 0.5544, 0.3751], ["O", "18f", 0.0707, 0.1817, 0.4154]], "relaxed_in": "r²SCAN", "starting_structure": "a measured one from the Crystallography Open Database"}, "values": {"neel_temperature_K": null}, "ground_state": {"method": "r²SCAN", "program": "dft", "energy_above_hull_meV_per_atom": 50, "magnetic_order": "antiferromagnetic"}, "notes_on_the_results": {"notes": ["This fit gave KCuF₃ five times its measured temperature, so with spins on Cu none of the figures below is given as a value.", "They are fitted to E = −Σ J e·e over pairs of unit vectors, so a positive J favours parallel spins. There are 7 couplings, out to 6.1 Å, which take in those of longer bonds. Of the couplings, 1 is too small to tell from none, and taken as none. The fit misses the energies by 0.08 meV per spin, where those energies span 24 meV per spin. The spins are Cu 1.0 μB, by the orders' net moments.", "The chief couplings in meV, each with the first atom's number of such neighbours and how their spins lie: Cu–Cu −5.9 (1 at 2.92 Å, opposed), −8.3 (2 at 3.13 Å, opposed), −0.14 (2 at 4.84 Å, parallel), +0.35 (2 at 5.46 Å, parallel), −0.20 (2 at 5.49 Å, parallel), −0.7 (2 at 6.07 Å, opposed).", "All of one atom's couplings add up to: Cu +24.0 meV. In such a sum each counts as positive where it favours this order. In the model, parallel spins lie 24 meV per spin above this order, with the structure held.", "In the model this order is stable against every small turn, so no spiral, canting or other order lies lower.", "In a classical Monte Carlo (UppASD) it orders at 50 K, against 93 K in mean field. The Curie–Weiss temperature is −93 K.", "Magnons, by UppASD's linear spin-wave theory without anisotropy: their band is 49 meV wide, and long waves travel at 18 km/s in the fastest direction and 11 in the slowest.", "The remaining notes are on the crystal's structure and ground state.", "Without a U, the gap in r²SCAN of a compound with moments on an open d shell can be several times too narrow."]}, "run_times": {"this_property": ["r²SCAN single point, 14 runs (spin-polarised): from 18 s (30 atoms, 3×3×3 k-mesh) to 86 s (60 atoms, 12 k-points) on 16 vCPUs, summing to 12 min.", "UppASD, classical Heisenberg Monte Carlo temperature scan with the model's ground state and spin waves (12 spins and 66 couplings per cell, supercells of some thousands of spins): 26 s on 16 vCPUs (AMD EPYC).", "Together these used 3.2 vCPU-hours."]}}